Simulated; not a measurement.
{"formula": "La2NiPd3Ga2", "space_group": "P3m1", "property": "surface energy and work function", "of": {"face": "(0 0 0 1)", "terminations": ["Pd, with Ga at 0.63 Å, Pd at 1.29 Å, La at 3.11 Å and Pd at 4.91 Å beneath it as cut", "La, with Ni at 1.89 Å beneath it as cut"]}, "method": {"name": "r²SCAN on a slab", "program": "dft", "known_error": "In our r²SCAN tests, work functions were 0.2 eV too low on average and up to 0.7 (37 faces of 16 crystals), and five elements' mean surface energies within 21% of measurement; compounds' are untested."}, "notes": ["The surface stress is rough: in our test on one face of a metal, it went from 0.8 to 1.9 N/m with the mesh and the thickness.", "The cut breaks 24.2 La–Pd (3.13 to 3.14 Å) and 18.2 La–Ga (3.54 Å) bonds per nm², for the two new faces together.", "The slab's two sides differ, so its energy and stress are their means, and any pair of numbers is in the order of the terminations.", "The slab is bare and stoichiometric. A learned potential (PET-OMat) chose its cut and starting positions, from which r²SCAN relaxed it, with its middle held. A reconstruction may have been missed, and no other thickness was tried."], "caution": "Some of these results are doubtful; see the notes after them.", "values": {"mean_surface_energy_J_per_m2": 1.12, "work_function_eV": [4.43, 2.77], "mean_tensile_surface_stress_averaged_over_directions_N_per_m": 0.6, "outer_atoms_move_out_from_slab_middle_A": [{"Pd": -0.18}, {"La": -0.21}]}, "structure": {"cell": {"a": 4.367, "c": 9.72}, "sites": [["La", "1a", 0, 0, 0], ["La", "1b", "1/3", "2/3", 0.489], ["Ni", "1a", 0, 0, 0.2942], ["Pd", "1a", 0, 0, 0.6798], ["Pd", "1b", "1/3", "2/3", 0.185], ["Pd", "1b", "1/3", "2/3", 0.8125], ["Ga", "1c", "2/3", "1/3", 0.2562], ["Ga", "1c", "2/3", "1/3", 0.7449]], "relaxed_in": "r²SCAN", "starting_structure": "a calculated one from the Open Quantum Materials Database", "slab": {"atoms": 16, "thickness_A": 19.4, "surface_cell": {"a": 4.37, "b": 4.37, "gamma": 120.0}}}, "ground_state": {"method": "r²SCAN", "program": "dft", "energy_above_hull_meV_per_atom": 46, "magnetic_order": "none"}, "notes_on_the_results": {"notes": ["The final run, on a finer mesh than the relaxation's, leaves forces of up to 0.10 eV/Å, so the moves are rough.", "Another cut of this face gives 1.12 J/m², as the mean of its two sides."]}, "run_times": {"this_property": ["The learned potential PET-OMat, first guess at the structure, which DFT may not use (8 atoms): 13 s on 4 vCPUs (AMD EPYC).", "The learned potential PET-OMat, screening and relaxations of candidate slabs, 3 runs (at most 112 atoms): from 53 s (1 face) to 4.3 min (13 faces) on 16 vCPUs, summing to 6.3 min.", "r²SCAN relaxation in a fixed cell, 6 runs (cell with vacuum): from 20 s (16 atoms, 81 k-points, 5 steps) to 4.7 min (48 atoms, 20 k-points, 5 steps) on 16 vCPUs, summing to 14 min.", "r²SCAN single point, 10 runs: from 11 s (16 atoms, 169 k-points, cell with vacuum) to 2.8 min (48 atoms, 42 k-points, cell with vacuum) on 16 vCPUs, summing to 15 min.", "r²SCAN single point (8 atoms, 1,183 k-points): 66 s on 4 vCPUs (Intel Xeon).", "Together these used 9.5 vCPU-hours.", "These runs were for 6 cuts of its faces together."]}}